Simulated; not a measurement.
{"material": "amorphous Al₀.₉Ge₀.₁O₁.₅₅ on SiGe₃", "family": "amorphous insulators on silicon, germanium and other cubic channels", "design": {"channel": "SiGe3", "host": "Al", "guest": "Ge", "share": 0.1, "nitrogen": 0}, "what": "one periodic stack of amorphous Al₀.₉Ge₀.₁O₁.₅₅ and SiGe₃(001), with two interfaces", "formula": "Al52Ge70O106Si24", "method": "A stack is periodic, with two abrupt interfaces on SiGe₃(001), and has no native oxide, interlayer, hydrogen or fixed charge. The insulator has just enough extra anions to take the electrons of the faces' cut bonds. The channel is an unstrained, ordered cell of eight atoms, and not a random alloy. The insulator was melted and quenched between the faces by the learned potential PET-MAD, with every mass set to 25 u, under restraints that keep the channel whole, its back bonds free of anions, the anions apart and the film unpolarised. Then r²SCAN relaxed it for up to about eight steps at one k-point, with the channel's inner planes held, and lined up the two sides by the potentials at their atoms. The insulator's edges are medians over 6 cells of the glass alone, which PET-MAD quenched and r²SCAN relaxed. They are from PBE0 with 1/ε∞ of exact exchange, in one snapshot of PET-MAD's zero-point and 300 K vibrations. The channel's edges are HSE06's at r²SCAN's lattice, with the valence edge raised as spin–orbit coupling raises r²SCAN's. The code is our DFT code, but for the channel's lattice and spin–orbit shift and the glass's ε∞, which are VASP's.", "check_against_measurements": {"summary": "This method failed its check, against internal photoemission from one group on 12 channels and photoemission from seven groups on silicon. Between channels, a change in the insulator's conduction edge over the channel's valence edge was 0.68 eV off (root mean square), where 0.5 was allowed and predicting no change gives 0.70. A change of insulator was 0.69 eV off for electrons, against 0.64, and 0.87 for holes, against 0.92. Without silica, both were about twice as far off as predicting no change. Against internal photoemission, the conduction edges of insulators other than silica lay 0.5 eV too low on silicon, on average, and 0.5 eV too high on germanium. Barriers for holes were 0.7 eV too high on average, and Al₂O₃'s and HfO₂'s on silicon 0.9 to 2.3 eV too high. Nine of the alloy channels weren't compared, SiGe among them. The channel's gap, which the barrier for electrons subtracts, is unchecked, as are the density, the permittivity and the bonds.", "properties": {}}, "caveats": ["The potential feels no long-range field, and it sets where the ions near the interface end up, and so the interface's dipole. Melting eight pairs again in r²SCAN moved their mean barriers by up to 0.7 eV, and the standard errors leave that out.", "A stack has a gap if r²SCAN gives it over 0.3 eV at its one k-point. The others are averaged in, and the mean is unsound if they are the majority.", "By our own rule, a cell is partly crystallised if its cations' strongest Bragg peak is over half a perfect crystal's. Glassy ones have 0.15 to 0.4 of it, and some lie between.", "The hybrid's gaps of these glasses can miss those of real films by about 2 eV either way. Silica's is 9.9 eV against a measured 8.9 (Afanas'ev and Stesmans, 2000)."], "this_stack": {"electron_barrier_ev": 1.933, "hole_barrier_ev": 4.26, "r2scan_gap_at_one_k_point_ev": 0.389}, "mean_of_all_stacks": {"electron_barrier_ev": 2.319, "hole_barrier_ev": 3.873, "percent_with_a_gap": 70.0}, "partly_crystallised": false, "strongest_bragg_peak_of_the_cations": 0.232, "mean_atom_of_the_channel_faces": {"bonds_to_insulator_anions": 2.188, "bonds_to_insulator_cations": 0.25, "bonds_along_the_face": 0.0, "share_with_under_four_bonds": 0.0}, "largest_force_left_ev_angstrom": 0.092, "quench_ps": 13.8, "structure_from_learned_potential": {"lattice_angstrom": [[11.229, 0.0, 0.0], [0.0, 11.229, 0.0], [0.0, 0.0, 31.885]], "sites_fractional": [["Ge", 0.0278, 0.0071, 0.432], ["Ge", 0.231, 0.2166, 0.435], ["Ge", 0.1052, 0.5137, 0.4514], ["Ge", 0.2623, 0.7572, 0.4373], ["Ge", 0.5266, 0.005, 0.4344], ["Ge", 0.7292, 0.2151, 0.4411], ["Ge", 0.5311, 0.4922, 0.4478], ["Ge", 0.7072, 0.7295, 0.4644], ["Ge", 0.3822, 0.1192, 0.3927], ["Ge", 0.3918, 0.6156, 0.4006], ["Ge", 0.8741, 0.1155, 0.3952], ["Ge", 0.8616, 0.632, 0.4023], ["Si", 0.138, 0.3772, 0.394], ["Si", 0.1431, 0.8781, 0.3899], ["Si", 0.6314, 0.3668, 0.3967], ["Si", 0.6473, 0.8585, 0.3989], ["Si", 0.2576, 0.0025, 0.3491], ["Si", 0.2588, 0.5023, 0.353], ["Si", 0.7509, 0.9927, 0.3527], ["Si", 0.7526, 0.5005, 0.3546], ["Ge", 0.9969, 0.2554, 0.3539], ["Ge", 0.9986, 0.7469, 0.3548], ["Ge", 0.5015, 0.2548, 0.3522], ["Ge", 0.5066, 0.7498, 0.3549], ["Ge", 0.1264, 0.1236, 0.3082], ["Ge", 0.3736, 0.3764, 0.3082], ["Ge", 0.1264, 0.6236, 0.3082], ["Ge", 0.3736, 0.8764, 0.3082], ["Ge", 0.6264, 0.1236, 0.3082], ["Ge", 0.8736, 0.3764, 0.3082], ["Ge", 0.6264, 0.6236, 0.3082], ["Ge", 0.8736, 0.8764, 0.3082], ["Ge", 0.0014, 0.9986, 0.2631], ["Ge", 0.2486, 0.2514, 0.2631], ["Ge", 0.0014, 0.4986, 0.2631], ["Ge", 0.2486, 0.7514, 0.2631], ["Ge", 0.5014, 0.9986, 0.2631], ["Ge", 0.7486, 0.2514, 0.2631], ["Ge", 0.5014, 0.4986, 0.2631], ["Ge", 0.7486, 0.7514, 0.2631], ["Ge", 0.3736, 0.1236, 0.2191], ["Ge", 0.3736, 0.6236, 0.2191], ["Ge", 0.8736, 0.1236, 0.2191], ["Ge", 0.8736, 0.6236, 0.2191], ["Si", 0.1264, 0.3764, 0.2191], ["Si", 0.1264, 0.8764, 0.2191], ["Si", 0.6264, 0.3764, 0.2191], ["Si", 0.6264, 0.8764, 0.2191], ["Si", 0.2486, 0.9986, 0.1761], ["Si", 0.2486, 0.4986, 0.1761], ["Si", 0.7486, 0.9986, 0.1761], ["Si", 0.7486, 0.4986, 0.1761], ["Ge", 0.0014, 0.2514, 0.1761], ["Ge", 0.0014, 0.7514, 0.1761], ["Ge", 0.5014, 0.2514, 0.1761], ["Ge", 0.5014, 0.7514, 0.1761], ["Ge", 0.1264, 0.1236, 0.1321], ["Ge", 0.3736, 0.3764, 0.1321], ["Ge", 0.1264, 0.6236, 0.1321], ["Ge", 0.3736, 0.8764, 0.1321], ["Ge", 0.6264, 0.1236, 0.1321], ["Ge", 0.8736, 0.3764, 0.1321], ["Ge", 0.6264, 0.6236, 0.1321], ["Ge", 0.8736, 0.8764, 0.1321], ["Ge", 0.004, 0.9959, 0.0862], ["Ge", 0.2439, 0.2573, 0.0869], ["Ge", 0.0021, 0.5035, 0.0852], ["Ge", 0.248, 0.7531, 0.084], ["Ge", 0.4974, 0.9994, 0.0859], ["Ge", 0.7455, 0.2567, 0.0876], ["Ge", 0.5054, 0.4968, 0.0876], ["Ge", 0.7442, 0.7565, 0.0862], ["Ge", 0.3552, 0.1151, 0.045], ["Ge", 0.3781, 0.6176, 0.0437], ["Ge", 0.8684, 0.1272, 0.0475], ["Ge", 0.8598, 0.6174, 0.0432], ["Si", 0.1354, 0.3902, 0.0395], ["Si", 0.1252, 0.8754, 0.0375], ["Si", 0.6308, 0.3811, 0.0414], ["Si", 0.6242, 0.8875, 0.0397], ["Si", 0.2139, 0.0324, 0.9959], ["Si", 0.2899, 0.484, 0.9947], ["Si", 0.7701, 0.9979, 0.0004], ["Si", 0.6924, 0.5012, 0.9822], ["Ge", 0.0071, 0.2429, 0.0068], ["Ge", 0.9646, 0.7675, 0.9998], ["Ge", 0.4783, 0.2547, 0.0079], ["Ge", 0.5259, 0.7249, 0.0006], ["Al", 0.943, 0.836, 0.5134], ["O", 0.0219, 0.7642, 0.864], ["Al", 0.368, 0.9299, 0.7413], ["Al", 0.497, 0.2967, 0.7775], ["O", 0.1548, 0.145, 0.731], ["Al", 0.9019, 0.7766, 0.8996], ["O", 0.6242, 0.1009, 0.4685], ["O", 0.5362, 0.9698, 0.5445], ["Al", 0.1965, 0.6669, 0.513], ["O", 0.3767, 0.4945, 0.7218], ["O", 0.6602, 0.6404, 0.9911], ["Al", 0.9514, 0.0876, 0.6609], ["O", 0.5119, 0.6352, 0.6951], ["O", 0.8892, 0.3502, 0.5566], ["Al", 0.3291, 0.6636, 0.9178], ["O", 0.0229, 0.0104, 0.8048], ["Al", 0.995, 0.8634, 0.6403], ["Al", 0.521, 0.8225, 0.8135], ["O", 0.6401, 0.7978, 0.6302], ["O", 0.5997, 0.9445, 0.7936], ["O", 0.2704, 0.9145, 0.6969], ["Ge", 0.8511, 0.5054, 0.677], ["O", 0.3681, 0.3666, 0.562], ["O", 0.9584, 0.0256, 0.7166], ["Al", 0.3756, 0.6412, 0.5892], ["O", 0.1233, 0.676, 0.4527], ["O", 0.6839, 0.4375, 0.5493], ["Al", 0.7746, 0.7277, 0.6146], ["O", 0.2402, 0.79, 0.918], ["O", 0.6494, 0.0541, 0.87], ["Al", 0.0161, 0.4276, 0.5364], ["O", 0.4643, 0.4326, 0.493], ["Al", 0.4595, 0.8424, 0.5141], ["Al", 0.8992, 0.0618, 0.7656], ["O", 0.267, 0.0268, 0.9495], ["Ge", 0.5358, 0.8476, 0.911], ["O", 0.7521, 0.1255, 0.5538], ["O", 0.0248, 0.4491, 0.897], ["O", 0.7517, 0.3339, 0.8109], ["O", 0.8658, 0.9698, 0.6352], ["O", 0.9813, 0.2089, 0.8589], ["O", 0.2284, 0.5463, 0.7904], ["Al", 0.7393, 0.4604, 0.7688], ["O", 0.0662, 0.7456, 0.5312], ["Al", 0.2511, 0.1739, 0.7737], ["O", 0.8653, 0.8917, 0.997], ["Al", 0.9855, 0.7911, 0.7459], ["O", 0.1156, 0.8758, 0.7507], ["Al", 0.2444, 0.101, 0.9029], ["O", 0.2002, 0.2537, 0.8966], ["O", 0.9489, 0.2673, 0.9545], ["O", 0.3561, 0.274, 0.7527], ["Al", 0.3353, 0.2869, 0.8606], ["O", 0.7399, 0.066, 0.7536], ["Al", 0.4993, 0.3577, 0.9289], ["Al", 0.6305, 0.724, 0.6798], ["Al", 0.8864, 0.2553, 0.8161], ["O", 0.8342, 0.6399, 0.8815], ["Al", 0.0781, 0.5081, 0.7779], ["O", 0.9785, 0.5472, 0.5716], ["O", 0.9922, 0.7799, 0.6907], ["O", 0.5799, 0.2503, 0.5385], ["O", 0.8162, 0.5486, 0.8117], ["Ge", 0.9081, 0.3978, 0.9309], ["O", 0.2102, 0.2616, 0.8199], ["O", 0.3479, 0.623, 0.8638], ["O", 0.226, 0.6211, 0.5662], ["O", 0.7877, 0.283, 0.484], ["Al", 0.2407, 0.4129, 0.5944], ["Al", 0.7301, 0.7433, 0.7667], ["Al", 0.2521, 0.7965, 0.6593], ["O", 0.8179, 0.3964, 0.8843], ["Al", 0.2948, 0.3866, 0.5118], ["Al", 0.6788, 0.3667, 0.8601], ["O", 0.4571, 0.5948, 0.7965], ["O", 0.4228, 0.7891, 0.5657], ["O", 0.3352, 0.5107, 0.627], ["O", 0.3006, 0.2648, 0.4793], ["O", 0.1608, 0.3819, 0.5438], ["Al", 0.06, 0.6844, 0.5835], ["O", 0.5615, 0.1791, 0.8021], ["O", 0.9465, 0.2212, 0.7676], ["O", 0.2872, 0.0213, 0.7818], ["O", 0.9253, 0.7495, 0.6092], ["O", 0.8282, 0.0994, 0.8221], ["Al", 0.8646, 0.0473, 0.5829], ["O", 0.8336, 0.4861, 0.9677], ["O", 0.2263, 0.6645, 0.692], ["Al", 0.6274, 0.9684, 0.7369], ["O", 0.9747, 0.7453, 0.9461], ["O", 0.3948, 0.4095, 0.8926], ["Ge", 0.4914, 0.9023, 0.6015], ["O", 0.1284, 0.3911, 0.7434], ["O", 0.7452, 0.0541, 0.9548], ["Ge", 0.6702, 0.0765, 0.8125], ["Al", 0.1612, 0.9351, 0.798], ["Al", 0.3636, 0.5888, 0.6747], ["O", 0.9384, 0.1648, 0.6095], ["O", 0.6563, 0.7409, 0.8172], ["O", 0.5061, 0.2138, 0.954], ["O", 0.1219, 0.36, 0.6232], ["O", 0.517, 0.9861, 0.9324], ["O", 0.9635, 0.9132, 0.4671], ["Al", 0.124, 0.9933, 0.7089], ["O", 0.3889, 0.3796, 0.9825], ["Al", 0.2845, 0.4213, 0.756], ["O", 0.4355, 0.9287, 0.4685], ["Al", 0.0446, 0.2612, 0.7264], ["Al", 0.7141, 0.6242, 0.8458], ["O", 0.385, 0.1409, 0.8785], ["Ge", 0.1543, 0.8303, 0.8771], ["O", 0.2374, 0.5208, 0.486], ["Al", 0.9143, 0.5122, 0.8565], ["O", 0.6773, 0.6032, 0.7509], ["Al", 0.9755, 0.0451, 0.8562], ["O", 0.001, 0.5334, 0.6703], ["O", 0.6559, 0.5695, 0.4745], ["O", 0.1194, 0.1193, 0.4547], ["Al", 0.7435, 0.9794, 0.9071], ["Al", 0.5175, 0.3979, 0.5467], ["O", 0.7438, 0.6299, 0.5742], ["O", 0.1383, 0.997, 0.875], ["Al", 0.0742, 0.6432, 0.6955], ["O", 0.1057, 0.1264, 0.9925], ["O", 0.8609, 0.8195, 0.7739], ["O", 0.0133, 0.4262, 0.8212], ["O", 0.916, 0.9358, 0.5525], ["O", 0.4652, 0.8325, 0.8633], ["O", 0.5896, 0.7495, 0.5067], ["O", 0.4197, 0.3688, 0.8194], ["O", 0.6939, 0.8283, 0.9092], ["O", 0.2199, 0.8088, 0.8261], ["O", 0.7611, 0.6344, 0.6645], ["Al", 0.5188, 0.5529, 0.7446], ["O", 0.9921, 0.4738, 0.4849], ["O", 0.133, 0.7828, 0.6234], ["Al", 0.9781, 0.3097, 0.6266], ["O", 0.029, 0.6348, 0.751], ["O", 0.8391, 0.416, 0.6307], ["O", 0.4981, 0.5634, 0.562], ["O", 0.5874, 0.2739, 0.888], ["O", 0.0841, 0.9955, 0.6553], ["O", 0.2693, 0.5625, 0.9535], ["O", 0.8879, 0.9452, 0.8883], ["O", 0.6084, 0.5102, 0.8567], ["O", 0.3787, 0.7269, 0.6387], ["O", 0.8347, 0.4364, 0.7255], ["Al", 0.0954, 0.3174, 0.861], ["Al", 0.4485, 0.5058, 0.8467], ["Al", 0.6299, 0.6081, 0.5356], ["O", 0.587, 0.4076, 0.7562], ["Al", 0.5296, 0.1245, 0.9042], ["Al", 0.8245, 0.4892, 0.5785], ["O", 0.9716, 0.2433, 0.6793], ["O", 0.4887, 0.0011, 0.7204], ["O", 0.3097, 0.7629, 0.4923], ["O", 0.4003, 0.8045, 0.7767], ["Al", 0.6098, 0.0996, 0.5291], ["O", 0.4689, 0.7301, 0.9426], ["Al", 0.7485, 0.2866, 0.537], ["O", 0.6672, 0.8219, 0.7223], ["O", 0.8247, 0.739, 0.4989], ["O", 0.6073, 0.4558, 0.9455], ["Al", 0.3185, 0.6776, 0.8081]]}, "structure_after_r2scan": {"lattice_angstrom": [[11.229, 0.0, 0.0], [0.0, 11.229, 0.0], [0.0, 0.0, 31.885]], "sites_fractional": [["Ge", 0.0222, 0.0053, 0.4322], ["Ge", 0.2233, 0.2161, 0.4363], ["Ge", 0.0929, 0.5092, 0.4521], ["Ge", 0.2513, 0.7519, 0.4371], ["Ge", 0.5143, 0.0027, 0.4345], ["Ge", 0.7192, 0.212, 0.4413], ["Ge", 0.5241, 0.49, 0.4487], ["Ge", 0.6941, 0.7299, 0.4661], ["Ge", 0.3755, 0.1219, 0.3926], ["Ge", 0.3865, 0.6144, 0.4016], ["Ge", 0.8684, 0.1141, 0.3968], ["Ge", 0.8659, 0.6266, 0.4032], ["Si", 0.1313, 0.376, 0.3937], ["Si", 0.1375, 0.8776, 0.3903], ["Si", 0.6266, 0.3658, 0.3978], ["Si", 0.6372, 0.8597, 0.398], ["Si", 0.2545, 0.9998, 0.3493], ["Si", 0.2559, 0.5005, 0.3532], ["Si", 0.7499, 0.9916, 0.3528], ["Si", 0.7524, 0.4995, 0.355], ["Ge", 0.9931, 0.2516, 0.3539], ["Ge", 0.9958, 0.7452, 0.3546], ["Ge", 0.5, 0.2541, 0.3519], ["Ge", 0.5013, 0.7463, 0.3543], ["Ge", 0.1264, 0.1236, 0.3082], ["Ge", 0.3736, 0.3764, 0.3082], ["Ge", 0.1264, 0.6236, 0.3082], ["Ge", 0.3736, 0.8764, 0.3082], ["Ge", 0.6264, 0.1236, 0.3082], ["Ge", 0.8736, 0.3764, 0.3082], ["Ge", 0.6264, 0.6236, 0.3082], ["Ge", 0.8736, 0.8764, 0.3082], ["Ge", 0.0014, 0.9986, 0.2631], ["Ge", 0.2486, 0.2514, 0.2631], ["Ge", 0.0014, 0.4986, 0.2631], ["Ge", 0.2486, 0.7514, 0.2631], ["Ge", 0.5014, 0.9986, 0.2631], ["Ge", 0.7486, 0.2514, 0.2631], ["Ge", 0.5014, 0.4986, 0.2631], ["Ge", 0.7486, 0.7514, 0.2631], ["Ge", 0.3736, 0.1236, 0.2191], ["Ge", 0.3736, 0.6236, 0.2191], ["Ge", 0.8736, 0.1236, 0.2191], ["Ge", 0.8736, 0.6236, 0.2191], ["Si", 0.1264, 0.3764, 0.2191], ["Si", 0.1264, 0.8764, 0.2191], ["Si", 0.6264, 0.3764, 0.2191], ["Si", 0.6264, 0.8764, 0.2191], ["Si", 0.2486, 0.9986, 0.1761], ["Si", 0.2486, 0.4986, 0.1761], ["Si", 0.7486, 0.9986, 0.1761], ["Si", 0.7486, 0.4986, 0.1761], ["Ge", 0.0014, 0.2514, 0.1761], ["Ge", 0.0014, 0.7514, 0.1761], ["Ge", 0.5014, 0.2514, 0.1761], ["Ge", 0.5014, 0.7514, 0.1761], ["Ge", 0.1264, 0.1236, 0.1321], ["Ge", 0.3736, 0.3764, 0.1321], ["Ge", 0.1264, 0.6236, 0.1321], ["Ge", 0.3736, 0.8764, 0.1321], ["Ge", 0.6264, 0.1236, 0.1321], ["Ge", 0.8736, 0.3764, 0.1321], ["Ge", 0.6264, 0.6236, 0.1321], ["Ge", 0.8736, 0.8764, 0.1321], ["Ge", 0.0014, 0.9967, 0.0863], ["Ge", 0.242, 0.2571, 0.087], ["Ge", 0.9984, 0.5079, 0.0857], ["Ge", 0.2448, 0.7554, 0.0849], ["Ge", 0.4949, 0.0003, 0.0864], ["Ge", 0.7436, 0.2579, 0.0881], ["Ge", 0.5033, 0.4977, 0.0879], ["Ge", 0.7452, 0.7548, 0.0862], ["Ge", 0.3498, 0.1119, 0.0448], ["Ge", 0.3713, 0.6174, 0.0447], ["Ge", 0.8624, 0.1254, 0.0474], ["Ge", 0.8468, 0.6065, 0.0426], ["Si", 0.1279, 0.3895, 0.0403], ["Si", 0.1172, 0.8713, 0.0372], ["Si", 0.6255, 0.3792, 0.0414], ["Si", 0.6199, 0.8843, 0.0408], ["Si", 0.2052, 0.0291, 0.9972], ["Si", 0.2817, 0.4822, 0.9969], ["Si", 0.7638, 0.9925, 0.0011], ["Si", 0.6851, 0.4996, 0.9832], ["Ge", 0.0012, 0.2413, 0.0073], ["Ge", 0.9539, 0.7604, 0.0012], ["Ge", 0.471, 0.2535, 0.0094], ["Ge", 0.5182, 0.7228, 0.0018], ["Al", 0.9335, 0.8393, 0.5146], ["O", 0.0052, 0.7606, 0.8648], ["Al", 0.3475, 0.9245, 0.7425], ["Al", 0.4762, 0.2921, 0.7792], ["O", 0.1355, 0.1394, 0.7325], ["Al", 0.8874, 0.7703, 0.9012], ["O", 0.6126, 0.0958, 0.4687], ["O", 0.5173, 0.9666, 0.5441], ["Al", 0.181, 0.6648, 0.5133], ["O", 0.3549, 0.49, 0.7228], ["O", 0.6483, 0.6401, 0.9887], ["Al", 0.9308, 0.0832, 0.6625], ["O", 0.4923, 0.6289, 0.6958], ["O", 0.8733, 0.3461, 0.5569], ["Al", 0.3129, 0.6594, 0.9194], ["O", 0.002, 0.0035, 0.8062], ["Al", 0.9753, 0.8594, 0.6406], ["Al", 0.5009, 0.8192, 0.8152], ["O", 0.6231, 0.7912, 0.6311], ["O", 0.58, 0.9405, 0.7953], ["O", 0.2495, 0.9083, 0.6981], ["Ge", 0.831, 0.4988, 0.6782], ["O", 0.3542, 0.362, 0.5631], ["O", 0.9382, 0.0206, 0.7179], ["Al", 0.3582, 0.6372, 0.59], ["O", 0.1125, 0.6717, 0.4531], ["O", 0.6669, 0.43, 0.5514], ["Al", 0.756, 0.7209, 0.6154], ["O", 0.2228, 0.7845, 0.9193], ["O", 0.6318, 0.0506, 0.8714], ["Al", 0.0011, 0.4234, 0.5377], ["O", 0.4543, 0.432, 0.4937], ["Al", 0.441, 0.8379, 0.5137], ["Al", 0.8787, 0.057, 0.767], ["O", 0.2552, 0.0199, 0.9502], ["Ge", 0.5169, 0.8449, 0.9127], ["O", 0.7355, 0.1191, 0.5544], ["O", 0.0095, 0.4431, 0.8965], ["O", 0.7327, 0.3293, 0.8117], ["O", 0.8462, 0.9663, 0.6358], ["O", 0.9635, 0.2031, 0.8596], ["O", 0.2066, 0.5416, 0.7918], ["Al", 0.718, 0.4552, 0.7699], ["O", 0.0497, 0.7407, 0.5316], ["Al", 0.2319, 0.1688, 0.7752], ["O", 0.8627, 0.8914, 0.9955], ["Al", 0.9645, 0.7859, 0.7463], ["O", 0.0945, 0.8705, 0.7518], ["Al", 0.2278, 0.0957, 0.9043], ["O", 0.1832, 0.2487, 0.8977], ["O", 0.9386, 0.2614, 0.955], ["O", 0.336, 0.2692, 0.754], ["Al", 0.3185, 0.2828, 0.8628], ["O", 0.72, 0.0604, 0.7548], ["Al", 0.4867, 0.3567, 0.9308], ["Al", 0.6108, 0.7185, 0.6806], ["Al", 0.8685, 0.2523, 0.8171], ["O", 0.8182, 0.6357, 0.882], ["Al", 0.0572, 0.5027, 0.7786], ["O", 0.9626, 0.5423, 0.573], ["O", 0.9726, 0.7742, 0.691], ["O", 0.5634, 0.2446, 0.5382], ["O", 0.7955, 0.5437, 0.8128], ["Ge", 0.8949, 0.3904, 0.931], ["O", 0.1917, 0.2576, 0.8211], ["O", 0.33, 0.618, 0.8653], ["O", 0.2108, 0.6205, 0.5663], ["O", 0.7733, 0.2784, 0.4852], ["Al", 0.2259, 0.4049, 0.596], ["Al", 0.7084, 0.7378, 0.7675], ["Al", 0.2327, 0.7916, 0.66], ["O", 0.8026, 0.3892, 0.8845], ["Al", 0.28, 0.3843, 0.5134], ["Al", 0.662, 0.3631, 0.8612], ["O", 0.4355, 0.5885, 0.7974], ["O", 0.4059, 0.7864, 0.5659], ["O", 0.317, 0.5059, 0.6277], ["O", 0.2901, 0.2618, 0.4814], ["O", 0.1462, 0.3789, 0.5454], ["Al", 0.0423, 0.6811, 0.5839], ["O", 0.541, 0.1742, 0.8032], ["O", 0.9271, 0.2153, 0.7687], ["O", 0.2661, 0.0156, 0.783], ["O", 0.906, 0.7464, 0.6091], ["O", 0.8088, 0.0956, 0.823], ["Al", 0.8495, 0.045, 0.584], ["O", 0.824, 0.4841, 0.966], ["O", 0.206, 0.6595, 0.6922], ["Al", 0.6066, 0.9638, 0.7385], ["O", 0.961, 0.7361, 0.9471], ["O", 0.3799, 0.405, 0.8944], ["Ge", 0.4727, 0.9012, 0.6004], ["O", 0.1086, 0.3858, 0.7444], ["O", 0.7324, 0.0501, 0.956], ["Ge", 0.6507, 0.0729, 0.8139], ["Al", 0.1404, 0.9288, 0.7992], ["Al", 0.3443, 0.5837, 0.6756], ["O", 0.9191, 0.1626, 0.6113], ["O", 0.6351, 0.7355, 0.8181], ["O", 0.4935, 0.2118, 0.9552], ["O", 0.1072, 0.3512, 0.6247], ["O", 0.5025, 0.9839, 0.9341], ["O", 0.9626, 0.9105, 0.468], ["Al", 0.1035, 0.988, 0.7102], ["O", 0.3818, 0.3794, 0.9842], ["Al", 0.2643, 0.4164, 0.7576], ["O", 0.4231, 0.9227, 0.4674], ["Al", 0.0258, 0.2557, 0.7282], ["Al", 0.696, 0.6212, 0.8473], ["O", 0.3683, 0.1365, 0.88], ["Ge", 0.1372, 0.8259, 0.8786], ["O", 0.2241, 0.5167, 0.487], ["Al", 0.8959, 0.5069, 0.857], ["O", 0.6565, 0.5979, 0.7517], ["Al", 0.9559, 0.0398, 0.8575], ["O", 0.9817, 0.5254, 0.6719], ["O", 0.6487, 0.5683, 0.4763], ["O", 0.1105, 0.1199, 0.4551], ["Al", 0.7255, 0.9745, 0.9085], ["Al", 0.5032, 0.3926, 0.5474], ["O", 0.728, 0.6244, 0.5743], ["O", 0.1208, 0.9923, 0.8764], ["Al", 0.0542, 0.6376, 0.6961], ["O", 0.101, 0.1272, 0.9924], ["O", 0.8396, 0.8133, 0.7742], ["O", 0.9912, 0.4186, 0.8211], ["O", 0.9142, 0.9404, 0.5538], ["O", 0.4459, 0.8309, 0.865], ["O", 0.5717, 0.7459, 0.5065], ["O", 0.3992, 0.3645, 0.821], ["O", 0.6742, 0.8242, 0.9102], ["O", 0.2015, 0.8035, 0.8272], ["O", 0.7422, 0.6279, 0.6652], ["Al", 0.4978, 0.5478, 0.7455], ["O", 0.9805, 0.4689, 0.4859], ["O", 0.114, 0.7791, 0.6238], ["Al", 0.962, 0.3053, 0.6289], ["O", 0.0086, 0.6295, 0.7515], ["O", 0.8219, 0.4098, 0.6316], ["O", 0.4819, 0.5604, 0.5633], ["O", 0.5707, 0.2706, 0.8888], ["O", 0.0634, 0.9911, 0.6565], ["O", 0.2566, 0.5583, 0.9554], ["O", 0.8699, 0.9394, 0.8895], ["O", 0.5906, 0.5062, 0.8577], ["O", 0.3592, 0.7224, 0.6393], ["O", 0.8126, 0.4294, 0.7264], ["Al", 0.0777, 0.3113, 0.862], ["Al", 0.4305, 0.5011, 0.848], ["Al", 0.6122, 0.6051, 0.5364], ["O", 0.5657, 0.4027, 0.7576], ["Al", 0.5132, 0.1223, 0.9058], ["Al", 0.8078, 0.4832, 0.5793], ["O", 0.9535, 0.2385, 0.681], ["O", 0.4677, 0.9968, 0.7222], ["O", 0.2954, 0.7606, 0.4925], ["O", 0.3813, 0.7999, 0.7781], ["Al", 0.5946, 0.0951, 0.5288], ["O", 0.4512, 0.7279, 0.9442], ["Al", 0.7324, 0.281, 0.538], ["O", 0.6444, 0.8166, 0.7234], ["O", 0.8069, 0.7521, 0.5012], ["O", 0.5991, 0.4509, 0.9466], ["Al", 0.2985, 0.6715, 0.8096]]}, "definitions": "The barrier for holes is the channel's valence edge less the insulator's, and that for electrons is the insulator's conduction edge less the channel's. By our own rule, the glass's valence edge passes over one filled level for every 20 anions, which in oxides usually puts it 0.2 to 0.7 eV under the highest, and with nitrogen can put it further. Its conduction edge passes over up to as many empty levels that are spread over fewer than ten atoms.", "run_times": ["r²SCAN and HSE06 on the channel's crystal in our DFT code (8 atoms): 227 s on 16 vCPUs (AMD EPYC).", "melt, quench and vibrations of the glass with PET-MAD, 6 runs (125 atoms): 2,701 to 3,593 s each on 4 vCPUs (AMD EPYC).", "r²SCAN relaxation of the glass in our DFT code, 6 runs (125 atoms): 142 to 636 s each on 16 vCPUs (AMD EPYC, Intel Xeon).", "levels of the glass in our DFT code, once with HSE06 and twice with dielectric-dependent PBE0, 6 runs (125 atoms): 190 to 408 s each on 16 vCPUs (AMD EPYC, Intel Xeon).", "melt and quench of the insulator on the channel with PET-MAD, 10 runs (252 atoms): 618 to 1,650 s each on 16 vCPUs (AMD EPYC, Intel Xeon).", "r²SCAN relaxation of the stack in our DFT code, 10 runs (252 atoms): 193 to 648 s each on 16 vCPUs (AMD EPYC, Intel Xeon)."]}